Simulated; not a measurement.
{"formula": "YMnFe4", "space_group": "F-43m", "property": "plasma frequency and Fermi velocity", "method": {"name": "r²SCAN", "program": "The DFT code and BoltzTraP2 26.3.1", "known_error": "In our tests on 28 metals, its plasma frequencies missed the measured ones by 13% in the median and were mostly too high, most of all in the magnets Fe and FeSn, at 1.7 and 2.6 times the measured."}, "notes": ["BoltzTraP2 interpolated the bands from 84 irreducible k-points. The sums over the Fermi surface are at 300 K, without spin–orbit coupling. The plasma frequency is Drude's, unscreened. All electrons are taken to have one mean free path λ, which isn't calculated. Correlations that make electrons heavier are left out.", "These are the figures of the magnetic order that is given, and can change much with that order.", "The remaining notes are on the crystal's structure and ground state.", "r²SCAN puts the magnetic metals Cr, Fe and Co too low in energy beside many of their compounds, so one that has been made can seem unstable, most of all where that element is among its competing phases.", "r²SCAN can give a metal moments that are too large, or that the real one lacks, and can choose the wrong order."], "values": {"plasma_frequency_eV": 3.48, "rms_fermi_velocity_1e5_m_per_s": 2.35, "resistivity_times_mean_free_path_1e-16_ohm_m2": 12.7, "spin_polarisation_of_current_percent": 26}, "structure": {"cell": {"a": 7.104}, "sites": [["Y", "4a", 0, 0, 0], ["Mn", "4c", 0.25, 0.25, 0.25], ["Fe", "16e", 0.6247, 0.6247, 0.6247]], "relaxed_in": "r²SCAN", "starting_structure": "a calculated one from the Alexandria database"}, "ground_state": {"method": "r²SCAN", "program": "dft", "energy_above_hull_meV_per_atom": 116, "magnetic_order": "ferromagnetic"}, "notes_on_the_results": {"notes": ["The mean plasma frequency is 2.76 eV for the majority spin and 2.13 eV for the minority spin, which add in squares. In these sums the two spins have 0.10 and 1.15 states per eV and atom, with root-mean-square velocities of 6.49 and 1.50 × 10⁵ m/s. With one relaxation time, the current's spin polarisation is 26%, in favour of the majority spin."]}, "run_times": {"this_property": ["r²SCAN single point with band energies, 2 runs (6 atoms, 1,024 k-points, spin-polarised): 32 s (bands at 35 k-points) and 42 s (bands at 84 k-points) on 4 vCPUs (Intel Xeon).", "r²SCAN single point with band energies (6 atoms, 1,024 k-points, bands at 320 k-points, spin-polarised): 18 s on 16 vCPUs (Intel Xeon).", "BoltzTraP2, band interpolation and Boltzmann transport, 2 runs (6 atoms, 14 bands): 11 s (84 irreducible k-points) and 13 s (35 irreducible k-points) on 4 vCPUs (AMD EPYC).", "Together these used 11 vCPU-minutes."]}}